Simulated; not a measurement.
{"material": "amorphous SiO₂/largely crystalline HfO₂ with an oxide layer of 50% Sr and 50% Zr", "family": "dipole layers between amorphous silica and largely crystalline hafnia", "design": {"dopant": "Zr", "codopant": "Sr", "share": 50}, "added_cations_1e14_per_cm2": {"Sr": 3.63, "Zr": 3.63}, "method": "Learned potentials made this structure. NEP89 quenched the two films, and PET-MAD relaxed them, and then, with every mass set to 25 u, melted the middle of the stack at 5000 K, held it at 3200 K for 4.5 ps, cooled it to 1400 K in 9 ps and then to 100 K, and relaxed it. r²SCAN at 500 eV (PAW, Γ point, dipole correction) then relaxed it for up to 12 steps, towards 0.12 eV/Å. Atoms tagged 0 stayed where the potentials put them, and those tagged 2 moved as one body. The undoped stacks' and crystalline oxides' values were calculated beforehand in the DFT code, with the same PAW files. A threshold shift is the vacuum step of a blank, which is the same stack with a layer of HfO₂, less this stack's.", "check_against_measurements": "This method missed its check: for six elements, differences between mean shifts were 0.32 V off, where 0.25 was allowed and predicting no change gives 0.44. That supports a large change's direction, and not its size. The other quantities are unchecked. Measured with Sr alone, in other stacks: the most negative of five caps of unknown dose (Kirsch et al., Applied Physics Letters, 2008), whose shifts were 0.25 to 0.6 V in size (Sivasubramani et al., VLSI Symposium 2007). No measured shift was compared for Zr.", "limits": "There is no silicon channel, gate metal or fixed charge, and the layer was put at the interface by hand. The potentials have no explicit long-range electrostatics. PET-MAD's energies favour large dipoles more than r²SCAN's do, so it probably exaggerates differences between layers. The slab's free faces can set its gap. The melt's height is fixed by an assumed volume for each oxide, which the added thickness mostly repeats.", "note": "This is one small glass. Its step scatters from glass to glass by 0.6 to 1.2 V, depending on the layer, so only the mean of many is a prediction. A state's shares are as the DFT code divides it among the atoms, and another division would give other shares.", "zero_of_the_shifts": "The blank only adds HfO₂ to HfO₂, which should shift nothing, yet its vacuum step lies 0.26 ± 0.05 V from that of the stack with no layer, for an unknown cause. So the zero of these shifts is unsure by about that much, and those from the blank were mostly more negative than the measured ones.", "threshold_shift_of_all_cells_V": {"mean": -0.602, "standard_error": 0.078, "cells": 128, "mean_from_the_stack_with_no_layer": -0.338}, "r2SCAN": {"vacuum_step_hafnia_less_silica_eV": -0.526, "slab_gap_eV": 4.163, "highest_filled_state_shares": {"O": 0.95, "Si": 0.0, "Hf": 0.03, "Sr": 0.01, "Zr": 0.02}, "lowest_empty_state_shares": {"O": 0.38, "Si": 0.01, "Hf": 0.22, "Sr": 0.01, "Zr": 0.38}, "threshold_shift_V": -0.998, "largest_force_left_eV_per_angstrom": 0.083, "dopants": {"Sr": {"effective_coordination_number": 5.54, "oxygen_bond_angstrom": 2.536, "share_of_its_oxygens_on_Si": 0.5, "share_of_its_oxygens_on_Hf": 0.5}, "Zr": {"effective_coordination_number": 4.97, "oxygen_bond_angstrom": 2.082, "share_of_its_oxygens_on_Si": 0.28, "share_of_its_oxygens_on_Hf": 0.61}}, "Si_O_Si_bridges": 43, "oxygens_on_one_Si": 10, "O_O_bonds": 0}, "structure_from_the_learned_potentials": {"cell_angstrom": [10.5, 10.5, 29.0], "elements": "O Si Si O O O Si O O O O Si O Si Si O Si Si O O O Si Si O O O O O O O O O Si O O O Si Si O O O Si O O O O Si O Si O Si O O O O Si O O Si Si O O Si Si O O Si O Si O O O Hf O O Hf O O Hf O O O Hf Hf Hf O O Hf O O Hf O O Hf O O O Hf O O O O O O Hf Hf O O O O O O O O O O O Hf Hf O O O O O O Hf Hf O O Hf O O Hf Hf Hf O O O O Hf O Hf Hf Hf O Sr O O Zr Zr O O O O Zr O Sr O Sr O Zr O Sr O", "tags": "11011110011110101111101110110111100101000000001100000110011111001001000012212211222112212211122211111112211121121222122111212212221122222111122111111111111111111111", "positions_angstrom": [[1.387, 2.536, 9.677], [2.1, 8.33, 9.295], [0.545, 3.571, 8.793], [10.456, 2.841, 11.95], [10.432, 4.623, 9.848], [5.735, 0.941, 14.516], [4.288, 9.123, 10.942], [4.433, 6.752, 5.206], [5.133, 9.379, 5.702], [9.151, 9.061, 10.684], [4.873, 5.528, 9.458], [9.52, 5.574, 10.726], [7.826, 2.344, 11.788], [8.955, 9.348, 6.842], [7.16, 7.829, 14.941], [5.259, 4.156, 5.262], [10.163, 7.961, 14.473], [10.385, 8.306, 11.482], [2.288, 10.341, 14.111], [5.604, 1.775, 10.213], [5.618, 3.643, 12.227], [8.358, 6.497, 8.096], [2.872, 0.691, 12.858], [3.503, 2.095, 13.202], [1.709, 0.866, 11.738], [4.256, 7.725, 7.643], [8.608, 6.446, 9.691], [8.653, 4.786, 11.847], [6.817, 6.023, 8.02], [5.981, 7.314, 13.951], [10.296, 6.376, 14.835], [10.245, 6.702, 11.574], [6.022, 0.403, 9.409], [9.848, 2.943, 7.818], [9.446, 10.3, 8.056], [3.907, 10.107, 12.179], [4.066, 5.213, 5.64], [0.692, 1.796, 10.97], [5.896, 3.523, 7.672], [5.955, 1.586, 5.747], [10.474, 4.151, 5.529], [6.244, 3.152, 6.126], [1.408, 8.662, 7.879], [2.59, 8.597, 5.639], [10.284, 9.016, 5.917], [8.441, 7.936, 7.416], [6.448, 2.88, 11.08], [10.042, 0.914, 10.317], [6.064, 0.06, 6.36], [7.864, 3.404, 5.94], [1.165, 8.214, 6.346], [2.559, 4.74, 5.192], [1.379, 4.453, 7.695], [7.614, 0.469, 9.49], [3.306, 9.327, 9.651], [1.242, 4.994, 6.144], [0.971, 6.608, 6.175], [2.545, 6.746, 9.248], [8.991, 3.278, 12.498], [9.079, 10.36, 9.647], [5.699, 9.604, 10.307], [6.889, 4.075, 9.993], [9.262, 3.897, 6.604], [3.867, 6.323, 8.433], [4.343, 7.651, 11.534], [5.434, 0.229, 7.86], [4.122, 8.143, 6.045], [1.134, 8.592, 10.538], [6.134, 4.733, 8.733], [9.126, 5.378, 7.246], [7.634, 10.082, 6.203], [3.843, 5.244, 7.239], [3.689, 2.797, 17.501], [5.438, 7.881, 21.991], [5.437, 0.104, 21.798], [0.326, 2.744, 17.816], [8.938, 7.881, 21.99], [7.19, 5.395, 23.752], [5.497, 0.136, 16.399], [9.063, 1.875, 18.355], [8.94, 0.104, 21.798], [0.187, 2.954, 23.802], [8.938, 4.102, 23.379], [8.876, 5.329, 19.404], [7.055, 2.631, 18.35], [3.687, 5.395, 23.753], [8.936, 2.63, 21.99], [3.781, 8.208, 18.088], [3.687, 8.203, 23.805], [7.188, 2.953, 23.808], [9.135, 0.267, 19.642], [7.15, 1.044, 19.994], [9.704, 6.442, 17.796], [8.939, 9.351, 23.381], [0.189, 8.203, 23.804], [0.189, 0.146, 23.755], [6.716, 9.137, 15.76], [1.76, 5.46, 19.604], [3.743, 8.954, 16.236], [5.108, 6.747, 18.113], [7.28, 6.583, 20.075], [2.035, 1.747, 18.296], [9.067, 9.53, 18.061], [0.187, 5.396, 23.753], [1.939, 4.101, 23.379], [1.932, 10.449, 16.095], [1.743, 9.511, 17.95], [5.178, 1.537, 18.247], [7.188, 0.144, 23.755], [3.627, 1.322, 20.249], [7.576, 6.516, 15.795], [8.94, 5.355, 21.795], [7.268, 4.046, 19.858], [1.939, 0.104, 21.798], [5.439, 5.355, 21.796], [5.439, 2.63, 21.992], [5.492, 9.458, 18.177], [5.439, 4.102, 23.379], [7.188, 6.766, 22.279], [2.228, 4.316, 17.876], [4.093, 3.496, 15.703], [0.169, 6.658, 20.121], [1.939, 2.629, 21.99], [6.686, 4.059, 14.952], [3.688, 2.954, 23.805], [3.688, 1.515, 22.281], [5.608, 5.483, 19.624], [7.189, 8.203, 23.806], [1.937, 5.355, 21.796], [1.938, 9.351, 23.38], [9.041, 3.359, 14.07], [3.644, 6.126, 20.15], [0.187, 6.765, 22.278], [5.439, 9.351, 23.381], [0.187, 1.515, 22.28], [1.938, 7.881, 21.988], [3.688, 0.145, 23.756], [8.136, 4.233, 17.523], [0.213, 9.382, 20.015], [1.923, 0.174, 19.702], [3.6, 1.044, 16.348], [7.187, 1.515, 22.281], [3.688, 6.766, 22.278], [5.192, 0.148, 19.728], [8.583, 8.356, 14.258], [6.139, 6.123, 11.823], [5.238, 4.011, 18.236], [0.066, 4.076, 16.308], [8.515, 4.716, 15.584], [0.06, 8.196, 18.391], [0.246, 8.606, 13.044], [1.913, 6.916, 18.061], [0.26, 1.381, 20.167], [0.384, 8.784, 15.695], [1.239, 5.771, 16.34], [7.067, 1.37, 16.739], [8.837, 0.184, 15.784], [2.764, 6.167, 15.292], [5.167, 5.632, 16.013], [3.56, 9.296, 19.805], [5.192, 2.738, 14.165], [0.091, 4.15, 19.39], [3.558, 8.111, 13.915], [0.455, 1.24, 16.3]]}, "structure_after_r2SCAN": {"cell_angstrom": [10.5, 10.5, 29.0], "elements": "O Si Si O O O Si O O O O Si O Si Si O Si Si O O O Si Si O O O O O O O O O Si O O O Si Si O O O Si O O O O Si O Si O Si O O O O Si O O Si Si O O Si Si O O Si O Si O O O Hf O O Hf O O Hf O O O Hf Hf Hf O O Hf O O Hf O O Hf O O O Hf O O O O O O Hf Hf O O O O O O O O O O O Hf Hf O O O O O O Hf Hf O O Hf O O Hf Hf Hf O O O O Hf O Hf Hf Hf O Sr O O Zr Zr O O O O Zr O Sr O Sr O Zr O Sr O", "tags": "11011110011110101111101110110111100101000000001100000110011111001001000012212211222112212211122211111112211121121222122111212212221122222111122111111111111111111111", "positions_angstrom": [[1.366, 2.571, 9.724], [2.104, 8.347, 9.297], [0.545, 3.571, 8.793], [10.349, 2.854, 12.032], [10.403, 4.621, 9.853], [5.458, 1.226, 14.384], [4.231, 9.206, 10.952], [4.433, 6.752, 5.206], [5.133, 9.379, 5.702], [9.154, 9.12, 10.64], [4.872, 5.528, 9.454], [9.509, 5.602, 10.727], [7.71, 2.396, 11.817], [8.955, 9.348, 6.842], [6.935, 8.232, 14.911], [5.259, 4.156, 5.262], [9.907, 8.217, 14.431], [10.358, 8.35, 11.451], [2.149, 10.555, 14.04], [5.558, 1.798, 10.162], [5.446, 3.712, 12.044], [8.358, 6.497, 8.096], [2.763, 0.846, 12.767], [3.289, 2.313, 13.05], [1.569, 0.857, 11.673], [4.256, 7.725, 7.643], [8.634, 6.482, 9.678], [8.618, 4.842, 11.856], [6.817, 6.023, 8.02], [5.727, 7.731, 13.957], [9.948, 6.613, 14.737], [10.248, 6.741, 11.562], [5.984, 0.414, 9.405], [9.848, 2.943, 7.818], [9.446, 10.3, 8.056], [3.829, 10.265, 12.13], [4.066, 5.213, 5.64], [0.577, 1.863, 10.981], [5.896, 3.523, 7.672], [5.955, 1.586, 5.747], [10.474, 4.151, 5.529], [6.244, 3.152, 6.126], [1.408, 8.662, 7.879], [2.59, 8.597, 5.639], [10.284, 9.016, 5.917], [8.441, 7.936, 7.416], [6.38, 2.918, 11.018], [9.903, 1.061, 10.275], [6.064, 0.06, 6.36], [7.864, 3.404, 5.94], [1.165, 8.214, 6.346], [2.559, 4.74, 5.192], [1.379, 4.453, 7.695], [7.569, 0.473, 9.443], [3.286, 9.38, 9.624], [1.242, 4.994, 6.144], [0.971, 6.608, 6.175], [2.547, 6.762, 9.246], [8.869, 3.332, 12.529], [9.042, 10.415, 9.622], [5.665, 9.642, 10.34], [6.934, 4.061, 9.949], [9.262, 3.897, 6.604], [3.867, 6.323, 8.433], [4.215, 7.742, 11.559], [5.434, 0.229, 7.86], [4.122, 8.143, 6.045], [1.143, 8.604, 10.548], [6.134, 4.733, 8.733], [9.126, 5.378, 7.246], [7.634, 10.082, 6.203], [3.843, 5.244, 7.239], [3.432, 3.182, 17.391], [5.17, 8.348, 21.862], [5.168, 0.572, 21.668], [0.072, 3.105, 17.744], [8.669, 8.348, 21.86], [6.921, 5.862, 23.623], [5.258, 0.52, 16.309], [8.772, 2.287, 18.192], [8.672, 0.571, 21.668], [-0.082, 3.421, 23.673], [8.669, 4.569, 23.25], [8.626, 5.791, 19.296], [6.775, 3.049, 18.219], [3.418, 5.862, 23.623], [8.667, 3.097, 21.86], [3.533, 8.582, 18.033], [3.418, 8.67, 23.675], [6.919, 3.42, 23.678], [8.866, 0.693, 19.511], [6.887, 1.486, 19.868], [9.461, 6.848, 17.679], [8.67, 9.818, 23.252], [-0.08, 8.67, 23.674], [-0.08, 0.613, 23.625], [6.548, 9.555, 15.732], [1.495, 5.892, 19.49], [3.484, 9.266, 16.161], [4.881, 7.138, 17.981], [7.014, 7.041, 19.943], [1.8, 2.164, 18.215], [8.82, 9.968, 17.922], [-0.082, 5.863, 23.623], [1.67, 4.568, 23.249], [1.73, 10.754, 15.999], [1.517, 9.894, 17.868], [4.936, 1.929, 18.112], [6.919, 0.611, 23.625], [3.375, 1.774, 20.12], [7.355, 6.895, 15.721], [8.671, 5.822, 21.665], [7.045, 4.498, 19.694], [1.67, 0.571, 21.668], [5.17, 5.822, 21.667], [5.17, 3.097, 21.862], [5.22, 9.853, 18.088], [5.17, 4.569, 23.25], [6.919, 7.233, 22.149], [1.975, 4.721, 17.765], [3.952, 3.812, 15.59], [-0.097, 7.096, 19.997], [1.67, 3.096, 21.86], [6.431, 4.619, 14.469], [3.419, 3.421, 23.676], [3.419, 1.982, 22.151], [5.354, 5.919, 19.505], [6.92, 8.67, 23.677], [1.668, 5.822, 21.666], [1.669, 9.818, 23.25], [8.795, 3.419, 14.108], [3.379, 6.631, 20.003], [-0.082, 7.232, 22.149], [5.17, 9.818, 23.252], [-0.082, 1.982, 22.15], [1.669, 8.348, 21.858], [3.419, 0.612, 23.626], [7.748, 4.639, 17.278], [-0.059, 9.82, 19.889], [1.664, 0.59, 19.588], [3.336, 1.388, 16.271], [6.918, 1.982, 22.151], [3.419, 7.233, 22.149], [4.924, 0.575, 19.62], [8.37, 8.731, 14.194], [5.974, 6.156, 12.082], [4.934, 4.405, 18.176], [-0.222, 4.431, 16.244], [8.264, 5.07, 15.41], [-0.2, 8.626, 18.252], [0.112, 8.724, 13.014], [1.646, 7.312, 17.954], [-0.016, 1.834, 20.006], [0.179, 8.966, 15.67], [0.945, 6.132, 16.277], [6.772, 1.863, 16.539], [8.586, 0.69, 15.621], [2.473, 6.451, 15.216], [4.952, 5.979, 15.917], [3.3, 9.73, 19.724], [4.96, 3.024, 14.01], [-0.187, 4.592, 19.256], [3.276, 8.326, 13.849], [0.261, 1.558, 16.231]]}, "run_times": ["melt and quench of 2 cells with the learned potential PET-MAD, 64 runs (164 atoms): 3,184 to 4,962 s each on 4 vCPUs (AMD EPYC, Intel Xeon).", "r²SCAN relaxation, 128 runs (164 atoms): 120 to 1,260 s each on 16 vCPUs (AMD EPYC, Intel Xeon).", "HSE06 single point, 4 runs (164 atoms): 461 to 1,024 s each on 16 vCPUs (AMD EPYC, Intel Xeon)."]}